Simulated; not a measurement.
{"subject": "2H-WSe₂ with P on 1.56% of the Se sites (5.0×10²⁰ cm⁻³)", "series": ["Dopants on 1.56% of the Se sites of 2H-WSe₂ (5.0×10²⁰ cm⁻³)", "P on Se in 2H-WSe₂"], "host": {"name": "2H-WSe₂", "space_group": "P6_3/mmc", "conventional_vectors_ang": {"a": [3.3, 0.0, 0.0], "b": [-1.65, 2.858, 0.0], "c": [0.0, 0.0, 13.151]}, "about": "Its lattice was relaxed beforehand in our DFT code, with r²SCAN+rVV10. It's the bulk layered crystal, and not a monolayer. Where the cell has several layers, only one holds a dopant.", "conduction_edge_at": "0.54 of the way from Γ to K", "valence_edge_at": "Γ"}, "cell": {"about": "One neutral dopant in a periodic cell with the undoped lattice, so the dopants form an ordered array, all of them substitutional, with no pairs, clusters or compensating defects. It doesn't show whether so much can be dissolved, or how much of it would be active in a real sample. In particular, one neutral dopant can't form a negative DX centre by taking another's electron.", "formula": "W32Se63P", "nearest_dopants_apart_ang": 13.2, "vectors_ang": [[0.0, 0.0, 13.151], [13.2, 0.0, 0.0], [6.6, 11.432, 0.0]]}, "structure": {"method": "r²SCAN+rVV10 in VASP 6.6.1 (our patched build), on a k-mesh of 3×3×3, through Γ, with our own optimiser. PBEsol first relaxed 6 starts with no symmetry in a cell of 72 atoms: the dopant on its site, with its neighbours moved out or in, with a bond broken in either of two ways, and shaken. r²SCAN+rVV10 then relaxed the lowest few there, each with the symmetry that it nearly had, and the best once more with no symmetry and a bond stretched. The lowest, and up to three others that might be lower at this concentration, were then relaxed in this cell. A form with less symmetry is taken only if it's lower by about 0.03 eV. In r²SCAN+rVV10, a dopant whose valence differs from the replaced atom's began with a moment, and unless one is given lost it, or was lower without it. A hybrid's own relaxation, which wasn't run, might trap a carrier that this leaves free.", "site": "Se site, beside 3 W", "point_group": "3m", "keeps_the_site's_symmetry": true, "dopant's_move_ang": 0.13, "bonds_ang": ["W 2.422", "W 2.422", "W 2.422"], "the_replaced_atom's_bonds_ang": ["W 2.533", "W 2.533", "W 2.533"], "atoms_near_the_dopant_ang": ["P 0.000 0.000 0.000", "W -1.620 -0.935 1.539", "W 0.000 1.870 1.539", "W 1.620 -0.935 1.539", "Se 0.000 0.000 3.249", "Se 1.641 2.843 -0.127", "Se -1.642 -2.843 -0.127", "Se 3.283 0.000 -0.127", "Se 1.641 -2.843 -0.127", "Se -3.283 0.000 -0.127", "Se -1.641 2.843 -0.127", "Se -1.646 -0.950 -3.353", "Se 0.000 1.900 -3.353", "Se 1.646 -0.950 -3.353", "W 3.307 1.909 1.534", "W 0.000 -3.818 1.534", "W -3.307 1.909 1.534"]}, "lattice_strain": {"method": "r²SCAN+rVV10 in VASP 6.6.1 (our patched build): the doped cell's stress, less the undoped cell's and corrected for the plane waves' cutoff and the forces left on its atoms, over the host's stiffness. This is the strain that would free the cell, to first order, averaged over the dopant's orientations. It includes the free carriers' own effect. The bands below are at the undoped lattice, and the gap's further change is the undoped host's under this strain, in r²SCAN+rVV10.", "known_error": "Against measured lattices, for 17 dopants in Si, Ge, diamond, GaAs, GaSb and two oxides, the median error in the strain over the dopants' density was 0.25 Å³, or 9%, with every sign right, which passed our check. In those oxides, Nb's in SrTiO₃ was 1% too large, and Sn's in In₂O₃ 37% too small. It has no layered host. ", "mean_linear_strain_percent": -0.143, "by_axis_percent": {"across c": 0.08, "along c": -0.589}, "linear_strain_over_the_dopants'_density_ang3": -2.84, "gap's_further_change_eV": -0.029}, "bands": {"method": "Each method is a self-consistent run in VASP 6.6.1 (our patched build) on the structure above, with a Gaussian smearing of 0.08 eV and no spin–orbit coupling. Our own script unfolds its orbitals by projecting them on the host's Bloch states. A doped cell's band edge is where most of the weight of the host's edge state has gone, so the dopant's own states may lie in the gap beyond it. Where the dopant splits degenerate states, an edge or valley is the mean of those that fold onto one k-point of the cell. Changes are from the same cell with no dopant, and an edge's own shift is against the mean potential at the cores of the host's atoms beyond the dopant's neighbours. A share on an atom is that of the weight within all the atoms' spheres. Carriers count as free where over half of their orbital (or 35%, if that gives a whole number of them) lies on the host's few states nearest the edge, or nearly all on its nearest dozen, and the edge itself holds some. Two filled orbitals that share one such state evenly count as one. The plane waves reach 330 eV, with the PAW files P_GW, Se_GW and W_sv. The undoped host's Fermi surface for that many carriers comes from fine k-meshes of its primitive cell, in the same method, at 0 K, and gives the rigid bands' values. The unfolded band's shift and slope at 4 pairs of k-points then give the values with the dopant, and those with the same carriers in a uniform background in its place. Those points lie away from the array's Bragg planes, on HSE06's surface for the nearest of 0.5, 1, 2 or 3 carriers in the cell. An ordered array also slows an orbital just by mixing in the host's states that it folds nearby, as a random alloy wouldn't. So the slope is divided by that which the same mixture of up to 14 of the nearest would have in the rigid bands. The Fermi level and the edges keep the array's repulsion between those states, except among nearly level ones, whose mean is taken. The optical mass is ne²/ε₀ωp², with ωp unscreened, so a measured plasma edge lies lower by about √ε∞. It has no enhancement by phonons. None of these functionals has the carriers' dynamical screening, which narrows a real doped crystal's gap, and only the hybrid has part of their exchange. The array folds host states near the valence edge onto each other, and the dopant's self-consistent potential mixes them. The scattering potential is the root-mean-square matrix element between those that first become nearly level, about 0.27 eV from the edge and 0.95 Å⁻¹ apart, times the cell's volume. Where a second band is nearly level at the same wavevector, the mean includes the element with it too, which may be zero by symmetry. In the Born approximation the rate of scattering between them goes as its square. It isn't a mobility, and says nothing of scattering between other states. It's left out where the dopant mixes them strongly with further levels.", "known_error": "The masses missed our check against measured plasma energies: for 10 pairs of host and dopant, HSE06's median error was 32%, and the meta-GGAs' 19 to 34%. In HSE06, Mo in In₂O₃ got no mass, and counts as a miss. P in Ge was within 1%, Sn in In₂O₃ about 10% too light, C in GaAs 45% too heavy, and Nb in SrTiO₃ 65% too light. Two labs' masses for Al in ZnO themselves differ by a factor of 1.8. The rise of the absorption edge, or of the Fermi level over the valence edge, missed our check: for 10 donors in oxides and GaN, HSE06's was always above the measured one, by a median of 0.24 eV, or 82%, and the meta-GGAs' by 0.23 to 0.29 eV. It had the right order in 39 of the 41 pairs of one lab's samples that differ by over 0.05 eV. The gap's narrowing by carriers missed our check: for Si in β-Ga₂O₃ and Zn in GaAs, HSE06 gave only about 12% of that inferred from measurements, and the meta-GGAs about 5%. In our tests on F in ZnO and Al in Si, a cutoff of 620 eV with finer grids moved the meta-GGAs' change of gap, Fermi level and mass by at most 1%. For Al in 54 atoms of Si, a finer k-mesh moved HSE06's by 3%, 1% and under 1%. The array's shape matters. For 147 dopants in two shapes of cell, scaled to one concentration, r²SCAN's change of gap differed by a median of 0.012 eV (28% of it), and for one in ten by over 0.04 eV, or more than its own size. Between two shapes of cell, for 120 donors and acceptors in r²SCAN, the dopant's effect on the Fermi level differed by a median of 0.006 eV (2% of its depth), and for one in ten by over 0.04 eV (9%). Its effect on the mass differed by under 4% of the mass for nine in ten. ", "r²SCAN, a meta-GGA": {"k_mesh": "4×4×4, shifted off Γ", "spin": "It was started with a moment, and lost it.", "outcome": "Each dopant gives 1 free hole to the host's valence band, or 5.0×10²⁰ cm⁻³.", "undoped_gap_eV": 1.136, "gap_change_eV": -0.059, "conduction_edge": {"shift_eV": 0.024, "weight_kept_percent": 99, "on_the_dopant_percent": 0.2}, "valence_edge": {"shift_eV": 0.083, "weight_kept_percent": 93, "on_the_dopant_percent": 3.6}, "next_valleys": [{"band": "conduction", "at": "0.25 of the way from K to H", "from_the_edge_when_undoped_eV": 0.255, "change_eV": -0.017}, {"band": "valence", "at": "K", "from_the_edge_when_undoped_eV": 0.225, "change_eV": 0.025}], "free_holes": {"with_the_dopant": {"fermi_level_below_the_valence_edge_eV": 0.232, "fermi_level_below_the_conduction_edge_eV": 1.309, "optical_mass_in_electron_masses": 0.946, "unscreened_plasma_energy_eV": 0.857}, "undoped_in_a_uniform_background": {"gap_change_eV": 0.007, "fermi_level_below_the_valence_edge_eV": 0.257, "optical_mass_in_electron_masses": 0.856, "unscreened_plasma_energy_eV": 0.901}, "undoped_with_rigid_bands": {"fermi_level_below_the_valence_edge_eV": 0.258, "optical_mass_in_electron_masses": 0.852, "optical_mass_by_axis": {"across c": 0.776, "along c": 1.06}, "unscreened_plasma_energy_eV": 0.903, "states_at_the_fermi_level_per_eV_cm3": 4.2e+21}, "rigid_bands'_change_with_spin_orbit_coupling": {"fermi_level's_depth_eV": -0.053, "optical_mass_percent": -15}}, "band_at_the_fermi_surface": {"slope_over_the_undoped_band's": 0.9, "at_each_pair_of_k_points": [1.03, 0.88, 0.87, 0.88], "with_only_the_seven_nearest_put_down_to_the_array": 0.85, "with_the_array's_own_slowing": 0.64, "weight_kept_percent": 72, "on_the_dopant_percent": 5.7, "mostly_in_its_shell": "p", "on_the_replaced_atom_when_undoped_percent": 0.4}, "scattering_potential_for_holes_eV_ang3": 6.0}, "TASK, a meta-GGA made for band gaps": {"k_mesh": "4×4×4, shifted off Γ", "spin": "It was started with a moment, and lost it.", "outcome": "Each dopant gives 1 free hole to the host's valence band, or 5.0×10²⁰ cm⁻³.", "undoped_gap_eV": 1.395, "gap_change_eV": -0.071, "conduction_edge": {"shift_eV": 0.023, "weight_kept_percent": 98, "on_the_dopant_percent": 0.2}, "valence_edge": {"shift_eV": 0.094, "weight_kept_percent": 92, "on_the_dopant_percent": 3.7}, "next_valleys": [{"band": "conduction", "at": "0.25 of the way from K to H", "from_the_edge_when_undoped_eV": 0.096, "change_eV": -0.014}, {"band": "valence", "at": "K", "from_the_edge_when_undoped_eV": 0.222, "change_eV": 0.029}], "free_holes": {"with_the_dopant": {"fermi_level_below_the_valence_edge_eV": 0.237, "fermi_level_below_the_conduction_edge_eV": 1.561, "optical_mass_in_electron_masses": 0.884, "unscreened_plasma_energy_eV": 0.887}, "undoped_in_a_uniform_background": {"gap_change_eV": 0.003, "fermi_level_below_the_valence_edge_eV": 0.265, "optical_mass_in_electron_masses": 0.809, "unscreened_plasma_energy_eV": 0.927}, "undoped_with_rigid_bands": {"fermi_level_below_the_valence_edge_eV": 0.265, "optical_mass_in_electron_masses": 0.807, "optical_mass_by_axis": {"across c": 0.729, "along c": 1.03}, "unscreened_plasma_energy_eV": 0.928, "states_at_the_fermi_level_per_eV_cm3": 4.3e+21}}, "band_at_the_fermi_surface": {"slope_over_the_undoped_band's": 0.91, "at_each_pair_of_k_points": [1.07, 0.89, 0.88, 0.89], "with_only_the_seven_nearest_put_down_to_the_array": 0.85, "with_the_array's_own_slowing": 0.62, "weight_kept_percent": 70, "on_the_dopant_percent": 6.1, "mostly_in_its_shell": "p", "on_the_replaced_atom_when_undoped_percent": 0.4}, "scattering_potential_for_holes_eV_ang3": 6.0}, "LAK, a meta-GGA made for gaps and bonding": {"k_mesh": "4×4×4, shifted off Γ", "spin": "It was started with a moment, and lost it.", "outcome": "Each dopant gives 1 free hole to the host's valence band, or 5.0×10²⁰ cm⁻³.", "undoped_gap_eV": 1.201, "gap_change_eV": -0.063, "conduction_edge": {"shift_eV": 0.025, "weight_kept_percent": 99, "on_the_dopant_percent": 0.2}, "valence_edge": {"shift_eV": 0.088, "weight_kept_percent": 93, "on_the_dopant_percent": 3.3}, "next_valleys": [{"band": "conduction", "at": "0.25 of the way from K to H", "from_the_edge_when_undoped_eV": 0.263, "change_eV": -0.015}, {"band": "valence", "at": "K", "from_the_edge_when_undoped_eV": 0.223, "change_eV": 0.03}], "free_holes": {"with_the_dopant": {"fermi_level_below_the_valence_edge_eV": 0.241, "fermi_level_below_the_conduction_edge_eV": 1.379, "optical_mass_in_electron_masses": 0.87, "unscreened_plasma_energy_eV": 0.894}, "undoped_in_a_uniform_background": {"gap_change_eV": 0.001, "fermi_level_below_the_valence_edge_eV": 0.265, "optical_mass_in_electron_masses": 0.81, "unscreened_plasma_energy_eV": 0.926}, "undoped_with_rigid_bands": {"fermi_level_below_the_valence_edge_eV": 0.264, "optical_mass_in_electron_masses": 0.809, "optical_mass_by_axis": {"across c": 0.751, "along c": 0.955}, "unscreened_plasma_energy_eV": 0.927, "states_at_the_fermi_level_per_eV_cm3": 4.2e+21}}, "band_at_the_fermi_surface": {"slope_over_the_undoped_band's": 0.93, "at_each_pair_of_k_points": [1.15, 0.9, 0.89, 0.9], "with_only_the_seven_nearest_put_down_to_the_array": 0.87, "with_the_array's_own_slowing": 0.65, "weight_kept_percent": 74, "on_the_dopant_percent": 5.7, "mostly_in_its_shell": "p", "on_the_replaced_atom_when_undoped_percent": 0.4}, "scattering_potential_for_holes_eV_ang3": 4.0}, "no_result": {"HSE06": "It wasn't run in this cell."}, "agreement": "The methods agree on the number of free carriers. At the undoped lattice the gap narrows in r²SCAN, TASK and LAK. Against the rigid bands', the optical mass rises in r²SCAN and TASK, and changes by no more than 8% in LAK. That difference may be due to the correction for the array, rather than to the functionals."}, "run_times": ["PBEsol relaxation of a doped cell in VASP, 6 runs (72 atoms): 379 to 1,334 s each on 8 vCPUs (AMD EPYC, Intel Xeon).", "r²SCAN+rVV10 relaxation of a doped cell in VASP, 4 runs (72 to 96 atoms): 1,040 to 2,495 s each on 32 vCPUs (AMD EPYC).", "r²SCAN bands of the doped cell in VASP, 2 runs (96 atoms): 1,535 to 4,446 s each on 32 vCPUs (AMD EPYC).", "r²SCAN+rVV10 stress of the doped cell in VASP (96 atoms): 3,125 s on 32 vCPUs (AMD EPYC).", "r²SCAN+rVV10 stress of the undoped cell in VASP (96 atoms): 1,237 s on 32 vCPUs (AMD EPYC).", "r²SCAN bands of the undoped cell in VASP (96 atoms): 1,706 s on 32 vCPUs (AMD EPYC).", "r²SCAN bands of the undoped cell with carriers in a uniform background in VASP (96 atoms): 1,156 s on 32 vCPUs (Intel Xeon).", "TASK bands of the doped cell in VASP (96 atoms): 3,088 s on 32 vCPUs (AMD EPYC).", "TASK bands of the undoped cell in VASP (96 atoms): 1,294 s on 32 vCPUs (Intel Xeon).", "TASK bands of the undoped cell with carriers in a uniform background in VASP (96 atoms): 844 s on 32 vCPUs (Intel Xeon).", "LAK bands of the doped cell in VASP (96 atoms): 3,038 s on 32 vCPUs (AMD EPYC).", "LAK bands of the undoped cell in VASP (96 atoms): 1,662 s on 32 vCPUs (AMD EPYC).", "LAK bands of the undoped cell with carriers in a uniform background in VASP (96 atoms): 1,701 s on 32 vCPUs (AMD EPYC)."]}